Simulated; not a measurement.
{"formula": "La3Rh4Sn4", "space_group": "Immm", "property": "electric field gradients and quadrupole couplings", "method": {"name": "r²SCAN", "program": "dft", "known_error": "In our tests on 74 crystals, 83 quadrupole couplings of various elements lay typically 10% from the measured ones, and within 25% four times in five, though small ones can be far off."}, "notes": ["The gradients are for atoms at rest. Vzz is the tensor's principal value of largest size. A coupling is the size of eQVzz/h, for the isotope's tabulated quadrupole moment Q (Stone, IAEA, INDC(NDS)-0833, 2021). A site's number counts its element's sites in the structure's order.", "Spin–orbit coupling is left out, which can move the gradients at and beside Sn. In our tests it moved some heavy elements' by next to nothing, and Bi's in Bi₂Se₃ by over half."], "caution": "Some of these results are doubtful; see the notes after them.", "values": {"sites": {"La1": {"Vzz_1e21_V_per_m2": -3.65, "asymmetry": 0.14, "Vzz_axis": "along c (towards a neighbouring Rh)", "isotope": "139La", "quadrupole_coupling_size_MHz": 18.2, "highest_NQR_line_MHz": 3.89}, "La2": {"Vzz_1e21_V_per_m2": -12.0, "asymmetry": 0.53, "Vzz_axis": "along a", "isotope": "139La", "quadrupole_coupling_size_MHz": 59.7, "highest_NQR_line_MHz": 12.4}, "Rh1": {"Vzz_1e21_V_per_m2": -13.8, "asymmetry": 0.72}, "Rh2": {"Vzz_1e21_V_per_m2": -2.75, "asymmetry": 0.98}, "Sn": {"Vzz_1e21_V_per_m2": 9.59, "asymmetry": 0.37}}}, "structure": {"cell": {"a": 4.228, "b": 7.743, "c": 15.042}, "sites": [["La", "2a", 0, 0, 0], ["La", "4j", 0.5, 0, 0.3852], ["Rh", "4h", 0, 0.212, 0.5], ["Rh", "4i", 0, 0, 0.2217], ["Sn", "8l", 0, 0.3013, 0.3259]], "relaxed_in": "r²SCAN", "starting_structure": "a calculated one from the Alexandria database"}, "ground_state": {"method": "r²SCAN", "program": "dft", "energy_above_hull_meV_per_atom": 44, "magnetic_order": "none"}, "notes_on_the_results": {"notes": ["At Rh1, Rh2 and Sn, a coarser mesh of k-points may change the gradient by up to a quarter, or by 0.04 × 10²¹ V/m² where it is small.", "Where the asymmetry is near 1, Vzz's sign and axis say little.", "The remaining notes are on the crystal's structure and ground state.", "Learned potentials relaxed some other structures of this formula and put them higher, and DFT didn't calculate them, so one may still be lower."]}, "run_times": {"this_property": ["r²SCAN single point with electric field gradients (11 atoms, 960 k-points): 21 s on 16 vCPUs (AMD EPYC).", "r²SCAN single point with electric field gradients (11 atoms, 384 k-points): 39 s on 4 vCPUs (AMD EPYC).", "Together these used 8.2 vCPU-minutes."]}}